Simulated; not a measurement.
{"formula": "Ba2ZrS4", "space_group": "I4/mmm", "property": "the band gap in the modified Becke–Johnson potential, a semilocal stand-in for a hybrid", "method": {"name": "the mBJ potential, starting from the crystal as relaxed in r²SCAN+rVV10", "program": "VASP 6.6.1", "run_in": "mBJ", "in_general": "Tran and Blaha's potential (2009) is made for gaps. It is self-consistent on the ground state's structure and magnetic order, without spin–orbit coupling. In our tests against measured gaps, it erred by 0.2 eV without bias for 29 common s–p semiconductors, where r²SCAN was 0.55 too low. mBJ averaged 0.7 too low for wide-gap insulators, 0.4 for empty d shells and 1.3 for copper(I). Open d shells can be far off. VASP gives the potential and its levels, and our own scripts find the band edges.", "caveats": ["The authors of mBJ fitted its two parameters to the measured band gaps of 23 solids, and this crystal may have been among them."]}, "values": {"band_gap_in_mBJ_in_eV": 1.03, "excess_of_the_least_direct_gap_over_the_band_gap_in_mBJ_in_eV": 0.19}, "structure": {"cell": {"a": 4.959, "c": 15.761}, "sites": [["Ba", "4e", 0, 0, 0.3582], ["Zr", "2a", 0, 0, 0], ["S", "4c", 0, 0.5, 0], ["S", "4e", 0, 0, 0.1636]], "relaxed_in": "r²SCAN+rVV10", "starting_structure": "a calculated one from the Materials Project"}, "notes_on_the_results": {"notes": ["Band gap in mBJ, by VASP, on the structure that r²SCAN+rVV10 gave: 1.03 eV, indirect, from the zone-boundary point k = (0.5, 0.5, 0) to Γ. The least direct gap is 1.22 eV, at Γ. Here k is in the reciprocal axes of the conventional cell.", "The potential's strength c, which follows from the cell's mean of |∇ρ|/ρ, is 1.25. Becke and Johnson's own potential has c = 1.", "Band gap in r²SCAN+rVV10 itself, by our DFT code in the ground state: 0.89 eV, indirect, from the zone-boundary point k = (0.5, 0.5, 0) to Γ."]}, "run_times": {"this_calculation": ["VASP, mBJ ground state and band-edge search (7 atoms, 100 k-points): 2.7 min on 16 vCPUs (AMD EPYC)."]}}